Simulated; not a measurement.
{"material": "amorphous La₅₀Ni₄₄P₆", "nominal_atomic_percent": {"La": 50.0, "Ni": 44.0, "P": 6.0}, "how_its_cells_were_made": "The learned potential PET-MAD-S 1.6 cooled 6 melts of about 100 atoms (starting temperature 1900 to 2200 K) at 21 to 24 K/ps, with its pressure corrected to DFT's, to 45% of their starting temperature, and then to 300 K in a few ps. VASP, in r²SCAN at one k-point, without spin, then relaxed each glass's atoms and volume at 0 K. So fast a quench leaves more disorder than a real glass has, and the composition may really crystallise or unmix.", "cell": "Number 2 of 6. One cell's values scatter about the glass's.", "atoms_in_the_cell": {"La": 50, "Ni": 44, "P": 6}, "structure": {"method": "A learned potential's quench, relaxed in r²SCAN by VASP.", "cubic_cell_side_angstrom": 13.289, "positions_angstrom": {"La": [[0.4, 12.16, 5.7], [9.81, 5.92, 12.65], [13.21, 6.34, 6.64], [10.48, 11.14, 4.55], [2.27, 9.66, 0.48], [5.39, 10.9, 8.42], [7.4, 6.08, 6.37], [4.61, 6.18, 12.87], [3.75, 7.89, 9.43], [12.06, 2.39, 12.55], [9.24, 3.67, 4.09], [4.06, 4.16, 9.61], [0.02, 8.69, 3.48], [10.31, 7.18, 4.85], [11.06, 6.39, 9.45], [12.62, 13.27, 8.92], [9.11, 11.82, 0.95], [11.68, 8.81, 0.55], [8.44, 2.35, 11.28], [2.38, 11.59, 10.75], [9.47, 8.99, 8.0], [13.04, 12.51, 12.79], [0.83, 7.13, 11.65], [5.2, 10.44, 2.16], [11.83, 4.95, 2.12], [4.32, 12.34, 5.07], [3.21, 7.25, 3.03], [7.34, 5.8, 10.26], [8.36, 8.3, 2.33], [5.73, 12.74, 12.19], [9.05, 12.77, 8.24], [7.77, 0.45, 4.83], [1.7, 12.97, 2.49], [0.44, 3.8, 9.91], [7.05, 9.88, 5.54], [3.13, 1.82, 12.86], [0.72, 3.01, 4.83], [1.65, 4.48, 1.28], [3.43, 0.91, 8.46], [11.42, 1.04, 2.64], [13.17, 9.51, 9.02], [6.32, 5.31, 2.81], [7.19, 2.65, 7.92], [7.15, 1.94, 1.35], [2.24, 9.3, 6.59], [11.14, 2.71, 7.05], [6.52, 9.21, 11.96], [10.29, 10.92, 10.98], [3.49, 5.82, 6.14], [4.17, 2.51, 3.6]], "Ni": [[7.34, 4.45, 0.06], [7.34, 6.9, 0.22], [11.3, 11.17, 7.36], [10.15, 5.32, 6.77], [7.66, 10.73, 9.92], [8.27, 12.66, 11.48], [11.18, 8.44, 11.12], [0.42, 2.18, 1.81], [9.4, 4.25, 8.87], [2.14, 11.53, 8.04], [9.79, 0.82, 13.26], [6.68, 3.22, 4.83], [0.75, 5.87, 3.91], [3.21, 2.93, 6.76], [5.64, 1.87, 10.64], [5.22, 8.22, 6.78], [5.79, 7.74, 4.21], [12.49, 5.33, 12.53], [6.31, 13.06, 7.08], [5.16, 1.67, 6.1], [10.61, 2.09, 9.54], [4.66, 3.94, 0.9], [9.2, 8.85, 12.87], [3.26, 12.18, 0.23], [6.69, 8.37, 8.88], [8.88, 5.33, 1.87], [13.26, 10.01, 11.68], [10.91, 0.13, 5.87], [4.27, 9.41, 4.89], [1.53, 6.63, 8.66], [0.64, 7.01, 1.22], [2.57, 1.03, 5.44], [5.35, 4.04, 6.72], [6.48, 12.8, 2.43], [11.05, 4.14, 10.68], [10.54, 0.29, 11.04], [7.89, 11.19, 3.35], [5.56, 7.93, 1.58], [8.75, 8.3, 10.5], [11.78, 4.76, 4.92], [1.67, 4.29, 7.77], [6.69, 13.2, 9.61], [9.5, 3.1, 1.0], [5.59, 6.18, 8.17]], "P": [[4.51, 0.19, 1.72], [1.28, 1.11, 10.78], [2.52, 10.24, 3.67], [12.26, 9.34, 6.17], [12.32, 11.41, 2.2], [5.72, 3.45, 12.18]]}}, "density": {"method": "The volume that VASP's r²SCAN gave after the learned potential's quench.", "known_error": "Against 31 measured amorphous metals it was 3% high on average, and its root-mean-square error in a change was 9%.", "g_per_cm3": 6.87}, "resistivity": {"method": "Calculated by the Kubo–Greenwood formula, in r²SCAN without spin, by our plane-wave PAW DFT code, at 500 eV on a shifted 3×3×3 mesh. The formula's delta function is broadened to a half-width of 0.1 eV at 1/e of its height. The conductivity is averaged over the axes. The structure is VASP's relaxed one, with no thermal motion, so the temperature enters only by the Fermi function. Spin–orbit coupling, localisation beyond the cell, and a real sample's impurities, voids and surfaces are left out.", "known_error": "It narrowly missed our bar on 93 measured amorphous metals with under 40% of Mn, Fe and Co. It was about 10% low on average, and the root-mean-square error of the logarithm was 26% (32% among films), against 53% for one constant. By a split made afterwards, the 71 that are based on transition metals give 21% against 28%, with 83% of clearly different pairs in the right order, where our bar is 85%. All ten that measure over 300 µΩ cm came out at 0.4 to 0.7 of that. Only one of the 93 held nitrogen, and none was a boride or phosphide of an early transition metal.", "at_300_k_microohm_cm": 204.0, "at_other_broadenings_microohm_cm": {"0.05 eV": 221.0, "0.2 eV": 202.0, "0.4 eV": 205.0}, "notes_on_the_results": {"cautions": ["The ten checked alloys that were calculated at over 200 µΩ cm came out at 0.5 to 1.4 of their measured values, and mostly too low."]}}, "density_of_states": {"method": "Our sums over the same levels, in r²SCAN without spin, by our plane-wave PAW DFT code, each broadened by exp(−x²/s²) with s = 0.15 eV, and counting both spins.", "known_error": "It wasn't checked against measurements. A measured Sommerfeld coefficient is larger than the bare one, by the electrons' coupling to vibrations and spins.", "at_the_fermi_level_per_ev_and_atom": 0.8}, "run_times": ["r²SCAN ground state and Kubo–Greenwood sums in our DFT code (100 atoms): 645 s on 16 vCPUs (AMD EPYC)."]}